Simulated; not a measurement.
{"formula": "Ba2Pt6GaSn", "space_group": "C2/m", "property": "orbital make-up of the electronic states", "method": {"name": "r²SCAN, with Löwdin's projections of the states", "program": "our DFT code", "known_error": "In our tests on 61 crystals, our DFT code and VASP agreed within 0.05 eV on a centre and 1 point on a share nine times in ten, but another choice of orbitals often changes a share by 10 to 60% of itself, and typically moves a centre by 0.1 eV, or by 0.3 for an early metal's d and 0.7 for a metal's p."}, "notes": ["Our DFT code projects the states on free atoms' orbitals, made orthogonal by Löwdin's method, and our own script averages over energy, so counts and shares are approximate.", "A shell's centre is the mean energy of the middle 80% of its filled states, over all its element's atoms, and its marks are the means around their 10% and 90% points. Its count includes its share of the bonds, so a formally empty shell has one too.", "Energies are from the Fermi level, and states are counted down to −12 eV, or −17 for Ba 5p, Ga 4s, Ga 4p, Sn 5s and Sn 5p. A shell may have gaps between its marks, so its centre is a mean and needn't be a level. Weight in a distant band can pull a mark far out, and the centre too.", "Densities of states are of both spins, and are converged to about 5%, except beside narrow peaks and in dips. Those at the Fermi level are averaged over about 0.1 eV, so beside a steep edge they take in its tail.", "The rest of the states lies in shells that aren't named, such as most elements' outer s, or in no orbital, as between the atoms. Most metals' empty p shells aren't projected on, so their neighbours' counts and shares take in part of that weight.", "The empty d shell of Ba is projected on for the shares, and not for the counts.", "The d shell of Ba is wide enough to take in part of the neighbours' states, so its weight at the Fermi level can be too high.", "These states are calculated without spin–orbit coupling, which would split Ba 5p, Pt 5d and Sn 5p."], "values": {"filled_shells": {"Ba 5p": {"electrons_per_atom": 6.0, "centre_eV": -13.19, "lower_mark_eV": -13.3, "upper_mark_eV": -12.6}, "Pt 5d": {"electrons_per_atom": 9.2, "centre_eV": -2.89, "lower_mark_eV": -4.9, "upper_mark_eV": -1.2}, "Ga 4s": {"electrons_per_atom": 1.3, "centre_eV": -6.98, "lower_mark_eV": -8.6, "upper_mark_eV": -2.5}, "Ga 4p": {"electrons_per_atom": 2.4, "centre_eV": -3.31, "lower_mark_eV": -6.7, "upper_mark_eV": -0.8}, "Sn 5s": {"electrons_per_atom": 1.4, "centre_eV": -8.22, "lower_mark_eV": -9.5, "upper_mark_eV": -3.3}, "Sn 5p": {"electrons_per_atom": 2.9, "centre_eV": -3.55, "lower_mark_eV": -6.6, "upper_mark_eV": -0.9}}, "states_at_the_fermi_level_per_eV_per_atom": 0.32, "mean_states_per_eV_per_atom_in_ranges_from_the_fermi_level": {"−1.5 to 0 eV": 0.76, "−0.3 to 0 eV": 0.27, "0 to 0.3 eV": 0.27, "0 to 1.5 eV": 0.39}, "shares_at_the_fermi_level_percent": {"Pt 5d": 41, "Sn 5p": 10, "Ba 5d": 9, "Ga 4p": 9, "Ga 4s": 2, "Sn 5s": 2, "the rest": 27}, "states_at_the_fermi_level_per_eV_per_atom_of_its_element": {"Ba 5d": 0.14, "Pt 5d": 0.22, "Ga 4s": 0.065, "Ga 4p": 0.29, "Sn 5s": 0.059, "Sn 5p": 0.33}}, "structure": {"cell": {"a": 12.62, "b": 5.632, "c": 8.649, "beta": 131.55}, "sites": [["Ba", "4i", 0.2549, 0, 0.6989], ["Pt", "4i", 0.2468, 0, 0.1119], ["Pt", "8j", 0.0302, 0.2457, 0.7848], ["Ga", "2a", 0, 0, 0], ["Sn", "2d", 0, 0.5, 0.5]], "relaxed_in": "r²SCAN", "starting_structure": "a calculated one from the Alexandria database"}, "ground_state": {"method": "r²SCAN", "program": "our DFT code", "energy_above_hull_meV_per_atom": 55, "magnetic_order": "none"}, "notes_on_the_results": {"notes": ["Within 1.5 eV of the Fermi level the density of states, per eV and atom and averaged over about 0.1 eV, is highest (1.83) at the lower end of that range. Within 1.5 eV of the Fermi level it is lowest (0.24) at −0.25 eV."]}, "run_times": {"this_property": ["Our DFT code, r²SCAN single point with density of states, 2 runs (10 atoms, 8×8×8 k-mesh, 14×14×14 k-mesh for the density of states): 89 s to 1.7 min each on 16 vCPUs (AMD EPYC).", "Of these, the runs added for the analysis of the shells (methods run: r²SCAN) used 24 vCPU-minutes.", "Of these, the runs added for the analysis of the Fermi level (methods run: r²SCAN) used 27 vCPU-minutes.", "A calculation may also rest on runs that weren't added for it."]}}